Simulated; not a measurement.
{"formula": "Tl2TeF", "space_group": "C2/m", "property": "effective masses", "method": {"name": "r²SCAN+rVV10 without spin–orbit coupling or phonons, as the bare bands' conductivity masses, averaged over each edge's carriers at 300 K", "program": "The DFT code and BoltzTraP2 26.3.1", "known_error": "In our tests against HSE06 with spin–orbit coupling, r²SCAN's mean masses were 8% off for the electrons of 12 semiconductors and 13% off for the holes of nine, which were mostly too light."}, "notes": ["The layers lie in the ab plane.", "A carrier's mass is the harmonic mean over directions.", "The distance to the next band is the least at one k-point, among the states within 0.1 eV of the edge.", "Spin–orbit coupling on its heavy atoms can change the masses markedly.", "Coordinates of k are in the reciprocal axes of the conventional cell.", "The remaining notes are on the crystal's structure and ground state.", "Without spin–orbit coupling, a narrow gap in r²SCAN+rVV10 of a compound of Sb, Te, Hg or Tl can be too wide as well as too narrow.", "With spin–orbit coupling a gap in r²SCAN+rVV10 is usually too narrow, so it needn't be nearer the real one than the gap without."], "values": {"electron_mass_mₑ": 0.56, "electron_masses_by_direction_mₑ": {"along b": 0.5, "at 32° from the normal to the ab plane": 0.51, "at 13° from [10−1]": 0.7}, "electron_mass_within_layers_mₑ": 0.56, "electron_density_of_states_mass_mₑ": 1.1, "effective_density_of_conduction_states_at_300_K_per_cm3": 3e+19, "conduction_bottom_at": "near k = (0.18, 0, −0.22)", "distance_to_the_next_conduction_band_eV": 0.71, "hole_mass_mₑ": 0.64, "hole_masses_by_direction_mₑ": {"along b": 0.51, "at 31° from [101]": 0.6, "at 21° from [10−1]": 0.96}, "hole_mass_within_layers_mₑ": 0.61, "hole_density_of_states_mass_mₑ": 1.0, "effective_density_of_valence_states_at_300_K_per_cm3": 2.6e+19, "valence_top_at": "near k = (0.04, 0.26, 0.5)", "distance_to_the_next_valence_band_eV": 0.25}, "structure": {"cell": {"a": 16.373, "b": 4.95, "c": 5.705, "beta": 91.12}, "sites": [["Tl", "4i", 0.078, 0, 0.2137], ["Tl", "4i", 0.2283, 0, 0.7612], ["Te", "4i", 0.4208, 0, 0.4038], ["F", "4i", 0.2296, 0, 0.3319]], "relaxed_in": "r²SCAN+rVV10", "starting_structure": "a calculated one from the Alexandria database"}, "ground_state": {"method": "r²SCAN+rVV10", "program": "dft", "energy_above_hull_meV_per_atom": 59, "magnetic_order": "none"}, "notes_on_the_results": {"notes": ["The remaining notes are on the crystal's structure and ground state.", "The crystal's relaxation began in space group P-1 with 8 atoms in the primitive cell, and ended within 0.03 Å of the higher symmetry of space group C2/m."]}, "run_times": {"this_property": ["r²SCAN+rVV10 single point with band energies, 5 runs (8 atoms, 36 k-points): from 9 s (bands at 260 k-points) to 18 s (bands at 320 k-points) on 16 vCPUs (Intel Xeon), summing to 64 s.", "r²SCAN+rVV10 single point with band energies (8 atoms, 36 k-points, bands at 2 k-points): 9 s on 4 vCPUs (Intel Xeon).", "BoltzTraP2, band interpolation and Boltzmann transport (8 atoms, 4 bands, 615 irreducible k-points): 7 s on 4 vCPUs (Intel Xeon).", "Together these used 18 vCPU-minutes."]}}